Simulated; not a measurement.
{"material": "amorphous N₅₅Si₄₅ at 2.805 g/cm³", "nominal_atomic_percent": {"N": 55.0, "Si": 45.0}, "how_its_cells_were_made": "Learned potentials (NEPs) cooled 6 melts of about 100 atoms (starting temperature 4600 to 5300 K) at 9.3 to 35 K/ps, at the stated density. Of several coolings of each, the amorphous one of lowest energy was annealed by the learned potential PET-MAD. The amorphous ones were 2 from NEP89 and 3 from the NEP fitted to PBEsol. VASP, in r²SCAN+rVV10 without spin, then relaxed each glass's atoms at 0 K. Springs hindered gas molecules from forming while it was hot. The density is an input. So fast a quench leaves far more dangling bonds than a real film has, and the composition may really crystallise or unmix.", "remarks": ["Some of these results are doubtful; see the notes after them."], "cell": "Number 4 of 5. One cell's values scatter about the glass's.", "atoms_in_the_cell": {"N": 54, "Si": 44}, "structure": {"method": "A learned potential's quench, last relaxed in r²SCAN+rVV10 by our DFT code.", "cubic_cell_side_angstrom": 10.565, "positions_angstrom": {"N": [[1.13, 5.21, 1.48], [4.12, 2.51, 5.26], [2.15, 1.99, 1.19], [0.59, 4.6, 4.54], [2.06, 8.95, 8.38], [5.94, 10.46, 1.9], [5.3, 10.19, 5.93], [0.61, 0.02, 2.56], [8.06, 5.29, 9.62], [4.39, 6.94, 9.18], [3.7, 3.06, 7.95], [6.15, 1.34, 8.24], [1.35, 6.86, 10.25], [3.05, 10.09, 1.02], [7.17, 1.75, 0.16], [1.31, 6.19, 7.19], [3.64, 7.97, 6.43], [8.73, 2.64, 8.23], [9.62, 2.3, 5.45], [8.09, 1.55, 2.81], [9.54, 6.81, 3.87], [7.21, 7.91, 10.04], [0.87, 3.0, 7.18], [8.52, 9.17, 2.66], [9.41, 7.01, 1.07], [0.34, 2.79, 2.98], [2.09, 1.11, 9.0], [5.54, 4.01, 9.59], [3.5, 5.17, 5.63], [9.95, 8.23, 6.34], [8.67, 10.53, 9.11], [4.49, 1.55, 10.38], [1.53, 7.96, 2.13], [9.82, 7.75, 8.84], [3.73, 9.15, 3.64], [0.45, 9.55, 0.04], [2.9, 3.93, 3.11], [7.59, 3.97, 1.5], [8.32, 4.19, 4.06], [4.02, 6.5, 3.11], [9.83, 1.59, 0.67], [5.63, 4.31, 3.82], [6.79, 1.89, 5.02], [5.07, 9.26, 8.64], [7.0, 6.55, 2.74], [4.9, 2.14, 2.5], [9.61, 5.25, 7.37], [7.62, 10.11, 6.76], [1.71, 7.33, 4.69], [2.58, 0.09, 6.02], [5.5, 5.61, 0.79], [4.95, 8.16, 1.11], [10.55, 0.32, 7.32], [1.39, 4.18, 9.25]], "Si": [[7.08, 4.8, 2.99], [1.71, 10.51, 7.61], [0.58, 1.59, 1.85], [5.59, 8.1, 9.95], [8.5, 7.45, 2.52], [0.87, 8.27, 9.44], [9.96, 2.0, 7.13], [5.45, 2.59, 4.15], [9.21, 9.69, 7.38], [10.23, 6.91, 7.37], [9.61, 5.21, 4.37], [0.58, 2.78, 4.76], [8.29, 2.42, 4.35], [0.56, 6.8, 1.23], [2.01, 5.26, 10.46], [5.39, 6.79, 1.99], [8.16, 4.43, 8.05], [7.36, 10.42, 2.97], [0.65, 4.66, 7.73], [2.92, 0.95, 0.01], [1.25, 4.27, 2.88], [4.02, 4.98, 3.91], [5.02, 2.48, 8.99], [0.04, 8.03, 4.69], [9.89, 9.98, 3.68], [3.82, 9.46, 5.44], [6.78, 4.66, 0.09], [4.45, 9.54, 1.99], [2.55, 6.63, 6.04], [2.64, 1.55, 4.91], [6.84, 0.08, 5.23], [8.56, 7.0, 10.03], [8.29, 2.34, 1.31], [9.78, 0.12, 10.35], [3.18, 2.27, 2.64], [5.66, 1.4, 1.08], [7.69, 1.44, 9.04], [5.96, 10.3, 7.56], [4.22, 3.78, 6.45], [2.06, 2.76, 8.46], [3.75, 8.21, 8.15], [4.4, 5.38, 10.03], [1.46, 9.54, 1.51], [2.74, 7.69, 3.36]]}}, "density": {"method": "It's an input.", "g_per_cm3": 2.8}, "pressure": {"method": "The static pressure at that density, in r²SCAN+rVV10 by our DFT code.", "known_error": "It was within 1.5 GPa of VASP's in 19 films. It depends on the quench, and isn't a prediction of a deposited film's stress.", "gpa": -7.5}, "thermal_conductivity": {"method": "Calculated by the harmonic theory of Allen and Feldman, in r²SCAN+rVV10 without spin, by our plane-wave PAW DFT code. That relaxed the cell's atoms again at its volume, to 0.003 eV/Å, and found its force constants by perturbation theory, at 500 eV and the k-point (¼, ¼, ¼). They were interpolated to 4×4×4 wavevectors, with the long-ranged forces of the Born charges. A mode's diffusivity sums its couplings to the others by the heat flux, and we gave that sum's delta function a Gaussian's standard deviation of 1.8 meV, which is four spacings of the lower half of the modes. The modes have Bose–Einstein statistics, and the structure is frozen at every temperature. Anharmonicity, the long free paths of sound waves, any electrons' heat and a film's interfaces are left out.", "known_error": "It failed its check, and can read far too low. For 17 films of silicon nitride, silicon and carbon at room temperature, it gave a median 0.7 of the measured value, and 0.4 to 1.0 for eight in ten. It told them apart no better than one constant does. Hydrogenated silicon came out at a third of the measured value, and a bulk diamond-like carbon at under a tenth. Three carbon films read 0.8 to 1.5 at room temperature, and 0.4 to 0.9 at 100 K.", "cautions": ["Some of these results are doubtful; see the notes after them."], "at_300_k_w_per_m_k": 1.38, "along_x_y_and_z_at_300_k_w_per_m_k": [1.44, 1.39, 1.31], "by_temperature_w_per_m_k": {"100 K": 0.504, "150 K": 0.821, "200 K": 1.07, "250 K": 1.25, "300 K": 1.38, "400 K": 1.56, "500 K": 1.66, "600 K": 1.73}, "notes_on_the_results": {"cautions": ["In this cell, halving or doubling the Gaussian changes the value at 100 K by 19%."]}}, "dielectric_response": {"method": "Perturbation theory in r²SCAN+rVV10 by our DFT code, on a shifted 2×2×2 mesh, with the ions' part from the harmonic modes at Γ. One soft mode can dominate that part in a cell.", "known_error": "These weren't checked against measurements, and defect levels in a quenched cell's gap can inflate them. In 16 cells the electronic constant was a median 7% above that of a method in VASP, and the static one 11%.", "electronic_dielectric_constant": 5.0, "static_dielectric_constant": 13.9, "mean_born_charges_e": {"N": -2.62, "Si": 3.21}}, "notes_on_the_results": {"remarks": ["1 of the 6 melts ended with crystallites or stacked layers, and is left out."]}, "run_times": ["r²SCAN+rVV10 relaxation, perturbation theory with a field and Allen–Feldman sums in our DFT code (98 atoms): 548 s on 16 vCPUs (AMD EPYC)."]}